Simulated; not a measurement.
{"film": "Rh", "face": "Rh(100)", "precursor": "Rh(MeCp)(chd)", "co_reactants": ["H2"], "abbreviations": {"MeCpH": "1-methylcyclopentadiene, C6H8", "MeCp": "methylcyclopentadienyl, C6H7", "chd": "1,3-cyclohexadiene, C6H8", "C6H6": "benzene, C6H6"}, "about": "A calculated cycle of thermal atomic layer deposition (ALD), in growth on one face of the film itself, so it says nothing of nucleation on another material. Its values are calculated, and use a measurement only where they say so. The precursor and the process may never have been tried, and volatility wasn't calculated. * marks an adsorbed species, (g) a gas and (s) a solid. Formulas show which atoms are joined, and no multiple bonds.", "caveat": "In rev-vdW-DF2's tests of this slab with Cl, CO and an adatom, a finer k-mesh than the energies' moved an energy of adsorption by up to 0.01 eV (0.6%), a wider cell (where the site was the same) by 0.007 eV (0.4%), and more held layers by 0.02 eV (1.1%), where the percentages are of those energies' mean size.", "series": ["Thermal ALD on Rh(100) with H2, in which the metal's precursor changes", "Thermal ALD on Rh(100) from Rh(MeCp)(chd), in which the co-reactant changes", "Thermal ALD from Rh(MeCp)(chd) and H2, in which the film or its face changes"], "conditions": "Rh(MeCp)(chd) at 10 Pa for 2 s, then H2 at 100 Pa for 10 s, each followed by 5 s in vacuum.", "method": {"slab": "The slab was cut from the crystal at rev-vdW-DF2's lattice (a = 3.811 Å), and is 7.6 Å thick, with its lowest 60% of atoms held. In rev-vdW-DF2 its surface energy is 14% above that of the lowest face that was tried, (111).", "dft": "Plane-wave PAW DFT in our DFT code. Each adsorbed fragment and each step was calculated alone on a slab about 11 to 14 Å wide. Learned potentials proposed poses and paths, and rev-vdW-DF2 gave the structures and the adsorbates' harmonic vibrations. r²SCAN+rVV10, optB88-vdW and RPBE are single points on those. optB88-vdW is close kin to rev-vdW-DF2, so their agreement shows little. RPBE has no dispersion, and can leave a molecule unbound on those structures, which acts as a false barrier to its landing, so its kinetics means little for bulky precursors.", "network": "The steps were listed by rule: the loss of each ligand, the scissions of small fragments, chosen transfers of H and of ligands, and the ways to volatile products. A step outside that list may be faster. A metal complex or silane that any of our cycles doses is taken only in the pose in which it lands, even where a step makes it on the face. Some have a form that is lower by 0.2 to about 2 eV, so such a step can be far too slow. A larger ligand breaks down only by the one or two routes that a rough search with the learned potential PET-MAD found easiest, and takes H in one order. That choice matters: for one Ru precursor, adding other cycles' carbon fragments cut the growth 7 to 600 times, and the precursor's own deposition thousands of times.", "rates": "Harmonic transition-state theory, on the adsorbates' own modes less a saddle's lowest, with those under 50 cm⁻¹ raised to that, and ideal gases with their full entropy. There's no tunnelling, and equivalent paths count once. Diffusion and a molecule's landing in its adsorbed state are assumed to have no barrier. An atom joins or leaves a solid, with no barrier, as a bare adatom. On a flat face a lone one usually lies well above the solid, so the last ligand may leave more easily at a real step or island. A metal atom can also do so with one of the face's O, as at a kink, and in a further run with one halogen. Either can give etching, which may or may not be real. Where DFT's layers of a compound film's own elements, or of Al or Zn, gather into islands, atoms also pass straight between those and the solids, which can speed etching as well as growth, though a step's values are a lone adatom's. Other atoms first have to leave theirs.", "simulation": "Our own mean-field rate equations, with 15 sites a nm² and nothing fitted to measurements, ran from the clean face for up to 100 cycles. Residues can go on building up for thousands, so even a growth that isn't marked as still changing may later fall, or stop. By-products never return, one with a metal, Si or B but no C or H leaves no faster than its vapour pressure in that functional allows (where it isn't also a reactant, and the calculated solids and 100 Pa of O2 can make it up; RPBE's is often many powers of ten above the others', and can give false etching), and the face keeps its structure. In a cycle, residues stay on top and block the face, and a solid that their chemical potentials favour is only noted. The precursor was also run by itself, on the steps that all its cycles on this face share, and once more with its metal's carbides, nitrides, oxides and phosphides free to grow and one atomic layer of the film within reach. Any carbon of its own can also become graphite, with no barrier, in a third such run, and in no other. In those three its own O, and its N except on a nitride, are crowded as its other fragments are. No other solid has a surface of its own, so the model can miss the growth of an oxide that ends a real window. The cycles ended sooner only where they repeated exactly, or were very slow to integrate. Any others are marked as still changing if their deposit varied by over 5% plus 0.005 atoms a nm² in the last 30, unless they swing. A swing's mean can depend on the time steps. Bare foreign adatoms that are under 1e-20 a site name no solid, unless the face also holds islands of them, or bare carbon chains.", "crowding": "A fragment's binding weakens as in DFT's layers of it, or of one with the same two or more atoms other than H, and steeply beyond the densest, which a small cell can make too sharp for a large ligand. Any other, and NH3, is raised by the layer's spreading pressure times its van der Waals footprint, and if it's volatile by at most its binding. Any attraction in DFT's layers is left out, unless single atoms gather into islands. A gas with a calculated vapour pressure counts as volatile above 1e-4 Pa, a sharp switch that can itself start or stop the growth. Only this cycle's own layers lend their curves, so another cycle on this face may crowd the same fragment differently. A molecule that may lie on top of the layer takes almost no room, so one that evaporates slowly can pile up past a layer. A metal complex's saddle is raised as its reactants are, and any other by the mean of its two sides. There are no hydrogen bonds between unlike species, so NH3 and H2O are hindered too much. In 5678 of our rev-vdW-DF2 calculations of a fragment or a saddle in a layer of another, made after this rule was chosen, the mean rise was 0.52 eV, and 0.80 eV by this rule, whose mean error was 0.50 eV (77% of the rises' mean size). 40% of those layers were of O, CO, Cl or F, and 75% on pure metals. A full layer can jam, since a step's products need their whole size in it, which can give a false lack of growth. Growth can be very sensitive to those sizes: making one residue 7% smaller cut one cycle's a hundredfold, and giving fragments that differ only in H their own sizes, in place of one, moved some onsets by over 200 K, in several functionals alike. The model also assumes that H crowds only H, that bare metal atoms crowd only each other, that a co-reactant's own O, N, halogen, Si, B, Al or Zn species crowd only each other (but for O beside a halide or oxide precursor), and that all the rest crowd each other. In DFT's layers those groups do crowd each other. The assumption stands in for a real layer's defects and for reactions on top of it, so the groups' amounts can add up to more than a real face holds. One further run has a single group. Where a layer was calculated in two cells, and its lone fragment binds more strongly in the wider one than in the narrower, that gain is left out, as is any smaller repulsion."}, "checks_against_measurements": ["This model missed our pass mark against published processes (70% of each outcome right, and temperatures within 50 K, better than guessing their median and 75% in order). So did an earlier version, whose cases guided its changes. It ran at its own doses, on flat faces, and is fitted to no case, but wasn't built blind to any. Growth counted, self-limited or not, at any temperature that the paper tried, unless one foreign solid stayed favoured. The figures are rev-vdW-DF2's. Its new cases are too few for a pass. Of 6 processes that grew the metal, it grew it in 3, but all of those are just old cases with one more dose. In 6 that grew an oxide or a nitride, it grew no metal, but nothing else either. For 7 precursors, its temperatures of decomposition were a mean 219 K from the published ones (42% of the absolute temperature; +162 K with its sign), or 120 K (23%; +40 K) if their carbon can become graphite, against 85 K for guessing their median. Many of the published ones are only upper bounds, and one is disputed. On the old cases, which are no test of the changes, it grew the metal in 19 of the 24 that did (RPBE in 4, and rev-vdW-DF2 in 2 if every adsorbate crowds every other), and wrongly in 3 of the 11 that didn't. It was off by 78 K (16%; +58 K) in 18 lowest reported temperatures of growth, against 47 K for guessing, and by 267 K (50%; +255 K) in 8 of decomposition, or 126 K (24%; +37 K) with graphite, against 86 K. Temperatures outside 50 to 650 °C count as those ends, and without graphite 9 of the 15 precursors didn't decompose below 650 °C. Most of the processes that grew the metal burn the ligands of Ru, Rh or Ir, and none confirms the model's growth from a chloride, or of a silicide or an aluminide.", "The model also missed our pass mark on published processes for Co, Cu, Ni, Pt, W and four nitrides, with no silicide or aluminide among them. They were listed beforehand, but the model was then changed after runs on closely related cycles, and a few weren't calculated. In rev-vdW-DF2 it grew the metal in 13 of 15 that did (7 if every adsorbate crowds every other, and 4 in RPBE), though two of those were only a Cu precursor's own decomposition. The count stayed at 13 until more of nitrogen's steps were added, which made it 14, but that came after these results had been seen, so the gain is no test. It grew the metal in just 2 of 12 more that had been set aside as poorer tests. It grew a conducting nitride in 2 of 10 that did, and only from 450 °C. Of 28 that gave an oxide, another nitride or nothing, it wrongly grew the conductor in 11 (4 with that crowding), and nothing in 14. With O₂ or O₃ as the only co-reactant, all 12 processes of Co, Cu, Ni and W really gave oxides, but it gave the metal in 7. It was off by a mean 122 K (23% of the absolute temperature; +89 K with its sign) in 11 lowest reported temperatures of growth, most of all on the nitrides, against 79 K for guessing their median. In 11 temperatures of decomposition, many only bounds and none on Cu or Ni, it was off by 264 K (51%; +264 K), or 135 K (26%; +84 K) with graphite, against 66 K. Those figures count as 650 °C the 2 that didn't grow below that, and the 7 that didn't decompose (1 with graphite).", "Against the tabulated enthalpies of 26 whole reactions of 12 precursors (halides, carbonyls and RuO₄), for each molecule of precursor, the mean absolute error was 1.57 eV (47% of the mean size) in rev-vdW-DF2, 1.59 (47%) in r²SCAN+rVV10, 1.94 (57%) in optB88-vdW and 1.76 (52%) in RPBE. Every one was too far uphill in every method, so the methods' spread doesn't show this error. VASP repeated three of them in all but RPBE, and was a further 0.05 to 0.36 eV uphill (2% to 13% of the error). In rev-vdW-DF2, 93 differences between them of over 0.3 eV (5.1 on average) were 15% off, and 95% had the right sign. So rev-vdW-DF2 missed our pass mark (0.5 eV and 15%). For 3 that burn two precursors' ligands, the mean absolute error was 5.53 eV (8.9% of the mean size) in rev-vdW-DF2, 4.46 (7.1%) in r²SCAN+rVV10, 5.67 (9.1%) in optB88-vdW and 4.88 (7.8%) in RPBE. So rev-vdW-DF2 missed our pass mark (the same).", "Against 15 barriers of small molecules on Ru, Rh, Ir and NiAl, derived from measurements (three are those of functionals that match molecular beams, one of them RPBE), the mean absolute error was 0.41 eV (46% of the mean size) in rev-vdW-DF2, 0.50 (55%) in r²SCAN+rVV10, 0.35 (39%) in optB88-vdW and 0.16 (18%) in RPBE. On average rev-vdW-DF2 put the 7 from the gas 0.56 eV (77%) too low, the 5 splittings on the surface 0.29 eV (31%) too low and the 3 recombinations 0.28 eV (22%) too high. In rev-vdW-DF2, 29 differences between them of over 0.2 eV (0.87 on average) were 58% off, and 86% had the right sign. So rev-vdW-DF2 missed our pass mark (0.2 eV and 25%, with differences under 50% off and 85% right in sign). RPBE met it. Trends between faces are barely tested. No measured case had a halogen, a precursor or a large ligand, or was on Mo or a silicide.", "Against 9 binding energies of H, O and small molecules on Ru, Rh and Ir, derived from measurements, the mean absolute error was 0.33 eV (29% of the mean size) in rev-vdW-DF2, 0.49 (43%) in r²SCAN+rVV10, 0.33 (29%) in optB88-vdW and 0.29 (25%) in RPBE. In rev-vdW-DF2, all of them were too strong. RPBE's error is mostly that of NH₃ and two alkanes, which it binds too weakly or not at all. In rev-vdW-DF2, 7 differences between them of over 0.2 eV (0.61 on average) were 25% off, and 100% had the right sign. So rev-vdW-DF2 missed our pass mark (0.2 eV and 25%, with differences under 50% off and 85% right in sign). Trends between faces are barely tested. No measured case had a halogen, a precursor or a large ligand, or was on Mo or a compound."], "this_network": {"fragments": 82, "steps": {"with a saddle": 101, "with no saddle on their lowest proposed path": 1, "with an estimated top": 3}, "layers": 8}, "how_steps_are_given": "Each functional's list is the reaction energy and the barrier (electronic, in eV), and log10 of the rate constant per second at 200, 300 and 400 °C. All are for the bare face, and count from reactants that lie apart, so crowding changes them. A rate is the constant times each reactant's coverage, and a landing's is for one site at its dose's pressure. The bonds and the prefactor are rev-vdW-DF2's, and the prefactor goes with the electronic barrier at 300 °C. The lists of fastest steps rank only scissions, chosen transfers and desorption, and not additions or most other reverse steps, which may be faster.", "cycle": {"simulation": "rev-vdW-DF2's at 325 °C", "outcome": "self-limited growth", "its last cycle's balance for each Rh atom, to two figures, without traces but with side reactions, which an endless supply of gas can make huge": "Rh(MeCp)(chd)(g) + 7.6 H2(g) → Rh(s) + 0.98 C6H6(g) + 0.052 C2H4(g) + 6 CH4(g)", "route": "One closed route along that cycle's net flows, for one unit of Rh. Others run beside it, so its net reaction needn't be the balance.", "net": {"reaction": "Rh(MeCp)(chd)(g) + 15/2 H2(g) → Rh(s) + C6H6(g) + 6 CH4(g)", "electronic energy, and free energy at 200, 300 and 400 °C with each gas at 1 bar, in eV": {"rev-vdW-DF2": [-6.72, -5.24, -5.15, -5.03], "r²SCAN+rVV10": [-7.41, -5.93, -5.84, -5.73], "optB88-vdW": [-6.82, -5.34, -5.25, -5.13], "RPBE": [-7.59, -6.11, -6.03, -5.91]}, "agreement": "The functionals agree on the sign at 300 °C, where they differ by up to 0.88 eV, or 16% of its mean size.", "by_other_methods": {"about": "Enthalpy at 298 K, partly from measurement. The gases and the solid's free atoms are in each method, in Gaussians, with rev-vdW-DF2's vibrations. The atoms condense by their elements' measured enthalpies of sublimation (CRC Handbook, 2000), and a compound forms from its elements in rev-vdW-DF2. It has no spin–orbit coupling, whose lowering of a heavy atom would put deposition further downhill. No rate or simulation uses it. Against the tabulated enthalpies of 12 reductions of gaseous halides and oxides by H₂, the mean absolute error was 0.46 eV (20% of the mean size) in ωB97M-V, 0.55 (23%) in ωB97M(2) and 0.35 (15%) in CCSD(T). So ωB97M-V missed our pass mark (0.5 eV and 15%). On the 26 reactions by which the slabs' methods were checked, the mean absolute error was 0.72 eV (21% of the mean size) in ωB97M-V, 0.85 (25%) in ωB97M(2) and 0.32 (9.4%) in CCSD(T). On the 3 that burn ligands, the mean absolute error was 1.68 eV (2.7% of the mean size) in ωB97M-V, 1.68 (2.7%) in ωB97M(2) and 0.32 (2.1%) in CCSD(T) (on the 1 that gave a value). No scored case had Rh or Ir.", "enthalpy_at_25_°C_eV": {"CCSD(T)": -5.91, "ωB97M-V": -6.63, "ωB97M(2)": -5.86}}}, "doses": [{"dose": "Rh(MeCp)(chd)", "sum": "Rh(MeCp)(chd)(g) → Rh(s) + C6H6(g) + CCHCHCC* + 7/2 H2(g) + C*", "steps": [{"step": "Rh(MeCp)(chd)(g) → Rh(MeCp)(chd)*", "rev-vdW-DF2": [-1.75, 0.0, 3.7, 3.7, 3.6], "r²SCAN+rVV10": [-2.19, 0.0, 3.7, 3.7, 3.6], "optB88-vdW": [-1.73, 0.0, 3.7, 3.7, 3.6], "RPBE": [0.17, 0.17, -2.4, -2.0, -1.7]}, {"step": "Rh(MeCp)(chd)* → Rh(cyclo[C(CH2)CHCHCHCH])(chd)* + H*", "rev-vdW-DF2": [-3.13, 0.34, 10.1, 10.6, 10.9], "r²SCAN+rVV10": [-3.48, 0.31, 10.4, 10.8, 11.1], "optB88-vdW": [-3.04, 0.42, 9.2, 9.8, 10.3], "RPBE": [-1.87, 0.43, 9.1, 9.8, 10.2], "bonds_at_the_saddle": "C–H 1.41 Å", "log10_prefactor": 13.6}, {"step": "Rh(cyclo[C(CH2)CHCHCHCH])(chd)* → Rh(chd)* + cyclo[C(CH2)CHCHCHCH]*", "rev-vdW-DF2": [-0.13, 0.19, 10.6, 10.9, 11.1], "r²SCAN+rVV10": [-0.15, 0.13, 11.1, 11.4, 11.5], "optB88-vdW": [-0.15, 0.21, 10.3, 10.7, 10.9], "RPBE": [-0.26, 0.21, 10.4, 10.7, 10.9], "bonds_at_the_saddle": "Rh–C 2.87 Å", "log10_prefactor": 12.5}, {"step": "Rh(chd)* → Rh(cyclo[CH2CHCHCHCHCH])* + H*", "rev-vdW-DF2": [-0.57, 0.77, 5.8, 7.1, 8.0], "r²SCAN+rVV10": [-0.71, 0.79, 5.7, 7.0, 7.9], "optB88-vdW": [-0.49, 0.83, 5.2, 6.6, 7.6], "RPBE": [-0.19, 0.74, 6.2, 7.4, 8.3], "bonds_at_the_saddle": "C–H 1.45 Å", "log10_prefactor": 13.9}, {"step": "Rh(cyclo[CH2CHCHCHCHCH])* → Rh* + cyclo[CH2CHCHCHCHCH]*", "rev-vdW-DF2": [-0.18, 0.28, 9.4, 10.0, 10.4], "r²SCAN+rVV10": [-0.13, 0.3, 9.2, 9.8, 10.2], "optB88-vdW": [-0.21, 0.25, 9.7, 10.2, 10.6], "RPBE": [-0.29, 0.24, 9.8, 10.3, 10.7], "bonds_at_the_saddle": "Rh–C 3.33 Å", "log10_prefactor": 12.4}, {"step": "cyclo[CH2CHCHCHCHCH]* → C6H6* + H*", "rev-vdW-DF2": [-0.82, 0.22, 10.7, 11.0, 11.2], "r²SCAN+rVV10": [-0.93, 0.18, 11.1, 11.3, 11.5], "optB88-vdW": [-0.77, 0.28, 10.1, 10.5, 10.8], "RPBE": [-0.71, 0.29, 10.0, 10.4, 10.7], "bonds_at_the_saddle": "C–H 1.22 Å", "log10_prefactor": 12.9}, {"step": "cyclo[C(CH2)CHCHCHCH]* → cyclo[C(CH)CHCHCHCH]* + H*", "rev-vdW-DF2": [0.28, 0.84, 5.6, 6.9, 7.8], "r²SCAN+rVV10": [0.23, 0.83, 5.7, 6.9, 7.8], "optB88-vdW": [0.39, 0.95, 4.4, 5.9, 7.0], "RPBE": [0.46, 1.0, 3.9, 5.4, 6.6], "bonds_at_the_saddle": "C–H 1.64 Å", "log10_prefactor": 14.3}, {"step": "C6H6* → C6H6(g)", "rev-vdW-DF2": [2.91, 2.91, -13.9, -8.6, -4.8], "r²SCAN+rVV10": [3.36, 3.36, -18.7, -12.5, -8.2], "optB88-vdW": [2.76, 2.76, -12.3, -7.2, -3.7], "RPBE": [1.21, 1.21, 4.2, 6.4, 7.9], "log10_prefactor": 17.0}, {"step": "cyclo[C(CH)CHCHCHCH]* → cyclo[C(C)CHCHCHCH]* + H*", "rev-vdW-DF2": [-0.06, 0.57, 8.4, 9.2, 9.9], "r²SCAN+rVV10": [-0.17, 0.51, 8.9, 9.7, 10.3], "optB88-vdW": [0.02, 0.64, 7.6, 8.6, 9.3], "RPBE": [0.0, 0.62, 7.8, 8.7, 9.4], "bonds_at_the_saddle": "C–H 1.56 Å", "log10_prefactor": 14.2}, {"step": "cyclo[C(C)CHCHCHCH]* → CHCHCHCHCC*", "rev-vdW-DF2": [0.12, 0.81, 4.8, 6.3, 7.3], "r²SCAN+rVV10": [0.04, 0.8, 4.9, 6.3, 7.4], "optB88-vdW": [0.1, 0.83, 4.6, 6.1, 7.1], "RPBE": [0.13, 0.82, 4.7, 6.2, 7.2], "bonds_at_the_saddle": "C–C 1.96 Å", "log10_prefactor": 13.4}, {"step": "CHCHCHCHCC* → CCHCHCHCC* + H*", "rev-vdW-DF2": [-0.1, 0.63, 8.2, 9.2, 9.8], "r²SCAN+rVV10": [-0.1, 0.61, 8.5, 9.4, 10.0], "optB88-vdW": [-0.06, 0.76, 6.9, 8.0, 8.9], "RPBE": [-0.23, 0.72, 7.3, 8.4, 9.2], "bonds_at_the_saddle": "C–H 1.54 Å", "log10_prefactor": 14.7}, {"step": "CCHCHCHCC* → CCCHCHCC* + H*", "rev-vdW-DF2": [-0.16, 0.51, 8.7, 9.4, 9.9], "r²SCAN+rVV10": [-0.34, 0.38, 10.0, 10.5, 10.9], "optB88-vdW": [-0.03, 0.66, 7.1, 8.1, 8.8], "RPBE": [0.14, 0.81, 5.5, 6.7, 7.6], "bonds_at_the_saddle": "C–H 1.55 Å", "log10_prefactor": 13.9}, {"step": "CCCHCHCC* → CCHCHCC* + C*", "rev-vdW-DF2": [-0.12, 1.32, 0.1, 2.5, 4.2], "r²SCAN+rVV10": [-0.11, 1.41, -0.8, 1.7, 3.5], "optB88-vdW": [-0.09, 1.33, 0.0, 2.4, 4.1], "RPBE": [-0.21, 1.23, 1.1, 3.3, 4.9], "bonds_at_the_saddle": "C–C 1.92 Å", "log10_prefactor": 14.1}, {"step": "2 H* → H2*, with no saddle by assumption", "times": "7/2", "note": "Many starts of H2* fell apart as they relaxed on the learned potential PET-MAD, so the simulation lets it split and rejoin with no saddle, beside any path that has one. DFT didn't test that.", "reaction_energy_eV": {"rev-vdW-DF2": 0.99, "r²SCAN+rVV10": 1.2, "optB88-vdW": 0.89, "RPBE": 0.8}}, {"step": "H2* → H2(g)", "times": "7/2", "rev-vdW-DF2": [0.05, 0.05, 11.3, 11.2, 11.2], "r²SCAN+rVV10": [0.08, 0.08, 11.0, 11.0, 11.0], "optB88-vdW": [0.07, 0.07, 11.1, 11.1, 11.1], "RPBE": [-0.05, 0.0, 12.4, 12.1, 11.9], "log10_prefactor": 11.7}, {"step": "Rh* → Rh(s)", "reaction_energy_eV": {"rev-vdW-DF2": -0.83, "r²SCAN+rVV10": -0.84, "optB88-vdW": -0.76, "RPBE": -0.67}}]}, {"dose": "H2", "sum": "CCHCHCC* + 11 H2(g) + C* → 6 CH4(g)", "steps": [{"step": "CCHCHCC* → CCHCHC* + C*", "rev-vdW-DF2": [-1.08, 0.86, 3.5, 5.0, 6.1], "r²SCAN+rVV10": [-1.31, 0.79, 4.2, 5.6, 6.6], "optB88-vdW": [-0.9, 0.99, 2.1, 3.8, 5.1], "RPBE": [-0.89, 0.99, 2.1, 3.9, 5.1], "bonds_at_the_saddle": "C–C 1.81 Å", "log10_prefactor": 12.5}, {"step": "CCHCHC* → CHCHC* + C*", "rev-vdW-DF2": [0.09, 1.32, -0.6, 1.8, 3.5], "r²SCAN+rVV10": [-0.02, 1.3, -0.4, 1.9, 3.6], "optB88-vdW": [0.11, 1.35, -0.9, 1.6, 3.3], "RPBE": [0.13, 1.38, -1.2, 1.3, 3.0], "bonds_at_the_saddle": "C–C 1.78 Å", "log10_prefactor": 13.4}, {"step": "CHCHC* → C2H2* + C*", "rev-vdW-DF2": [-1.18, 0.28, 10.6, 11.0, 11.3], "r²SCAN+rVV10": [-1.29, 0.26, 10.9, 11.2, 11.5], "optB88-vdW": [-1.09, 0.41, 9.1, 9.8, 10.3], "RPBE": [-1.07, 0.4, 9.3, 10.0, 10.4], "bonds_at_the_saddle": "C–C 1.74 Å", "log10_prefactor": 13.5}, {"step": "H2(g) → H2*", "times": "11", "rev-vdW-DF2": [-0.05, 0.0, 5.8, 5.7, 5.7], "r²SCAN+rVV10": [-0.08, 0.0, 5.8, 5.7, 5.7], "optB88-vdW": [-0.07, 0.0, 5.8, 5.7, 5.7], "RPBE": [0.05, 0.05, 5.8, 5.7, 5.7]}, {"step": "C2H2* → 2 CH*", "rev-vdW-DF2": [-0.55, 1.21, 0.7, 2.9, 4.4], "r²SCAN+rVV10": [-0.67, 1.19, 1.0, 3.1, 4.6], "optB88-vdW": [-0.41, 1.3, -0.3, 2.1, 3.7], "RPBE": [-0.48, 1.25, 0.3, 2.5, 4.1], "bonds_at_the_saddle": "C–C 1.89 Å", "log10_prefactor": 13.5}, {"step": "H2* → 2 H*, with no saddle by assumption", "times": "11", "note": "Many starts of H2* fell apart as they relaxed on the learned potential PET-MAD, so the simulation lets it split and rejoin with no saddle, beside any path that has one. DFT didn't test that.", "reaction_energy_eV": {"rev-vdW-DF2": -0.99, "r²SCAN+rVV10": -1.2, "optB88-vdW": -0.89, "RPBE": -0.8}}, {"step": "C* + H* → CH*", "times": "4", "rev-vdW-DF2": [0.2, 0.85, 4.3, 5.8, 6.9], "r²SCAN+rVV10": [0.31, 0.92, 3.6, 5.2, 6.4], "optB88-vdW": [0.14, 0.87, 4.0, 5.6, 6.7], "RPBE": [0.11, 0.84, 4.4, 5.9, 7.0], "bonds_at_the_saddle": "C–H 1.39 Å", "log10_prefactor": 13.3}, {"step": "CH* + H* → CH2*", "times": "6", "rev-vdW-DF2": [0.77, 0.79, 4.3, 5.9, 7.0], "r²SCAN+rVV10": [0.81, 0.84, 3.8, 5.5, 6.7], "optB88-vdW": [0.76, 0.81, 4.3, 5.8, 6.9], "RPBE": [0.74, 0.77, 4.6, 6.1, 7.2], "bonds_at_the_saddle": "C–H 1.42 Å", "log10_prefactor": 12.8}, {"step": "CH2* + H* → CH3*", "times": "6", "rev-vdW-DF2": [0.22, 0.56, 6.2, 7.5, 8.3], "r²SCAN+rVV10": [0.33, 0.67, 5.1, 6.5, 7.5], "optB88-vdW": [0.08, 0.45, 7.4, 8.4, 9.2], "RPBE": [0.04, 0.42, 7.6, 8.6, 9.3], "bonds_at_the_saddle": "C–H 1.66 Å", "log10_prefactor": 12.4}, {"step": "CH3* + H* → CH4*", "times": "6", "rev-vdW-DF2": [0.12, 0.59, 7.1, 8.3, 9.2], "r²SCAN+rVV10": [0.27, 0.69, 6.1, 7.5, 8.4], "optB88-vdW": [0.0, 0.57, 7.4, 8.5, 9.3], "RPBE": [-0.28, 0.46, 8.5, 9.4, 10.1], "bonds_at_the_saddle": "C–H 1.53 Å", "log10_prefactor": 13.5}, {"step": "CH4* → CH4(g)", "times": "6", "rev-vdW-DF2": [0.15, 0.15, 11.0, 11.2, 11.2], "r²SCAN+rVV10": [0.22, 0.22, 10.3, 10.6, 10.7], "optB88-vdW": [0.2, 0.2, 10.6, 10.8, 10.9], "RPBE": [-0.13, 0.0, 13.0, 13.1, 13.1], "log10_prefactor": 12.5}]}]}, "competing_reactions": {"fastest_steps_of_each_reactant_and_ligand": {"Rh(MeCp)(chd)*": [{"step": "Rh(MeCp)(chd)* + H* → Rh(chd)* + MeCpH*", "note": "Its top isn't a converged saddle, but is held where a learned potential's was.", "rev-vdW-DF2": [-2.19, 0.21, 10.7, 11.0, 11.3], "r²SCAN+rVV10": [-2.38, 0.22, 10.5, 10.9, 11.2], "optB88-vdW": [-2.2, 0.23, 10.4, 10.8, 11.1], "RPBE": [-1.29, 0.27, 10.0, 10.5, 10.8], "log10_prefactor": 12.8}, {"step": "Rh(MeCp)(chd)* → Rh(cyclo[C(CH2)CHCHCHCH])(chd)* + H*", "values": "as above"}, {"step": "Rh(MeCp)(chd)* → Rh(chd)* + (MeCp)*", "note": "Its top isn't a converged saddle, but is held where a learned potential's was.", "rev-vdW-DF2": [-2.93, 0.2, 10.0, 10.4, 10.6], "r²SCAN+rVV10": [-3.2, 0.23, 9.7, 10.1, 10.4], "optB88-vdW": [-2.9, 0.18, 10.2, 10.5, 10.7], "RPBE": [-1.94, 0.21, 9.9, 10.3, 10.6], "log10_prefactor": 12.1}, {"step": "Rh(MeCp)(chd)* → Rh(MeCp)(chd)(g)", "rev-vdW-DF2": [1.75, 1.75, -1.3, 1.9, 4.2], "r²SCAN+rVV10": [2.19, 2.19, -6.0, -2.0, 0.8], "optB88-vdW": [1.73, 1.73, -1.1, 2.1, 4.3], "RPBE": [-0.17, 0.0, 13.0, 13.1, 13.1], "log10_prefactor": 17.3}], "H2*": [{"step": "H2* → 2 H*", "note": "Its lowest proposed path had no saddle. Any further barrier is the height of a pose on that path over the lowest one.", "rev-vdW-DF2": [-0.99, 0.01, 12.6, 12.7, 12.8], "r²SCAN+rVV10": [-1.2, 0.03, 12.4, 12.5, 12.6], "optB88-vdW": [-0.89, 0.01, 12.6, 12.7, 12.8], "RPBE": [-0.8, 0.0, 13.0, 13.1, 13.1], "log10_prefactor": 12.8}, {"step": "H2* → H2(g)", "values": "as above"}], "(MeCp)*": [{"step": "(MeCp)* → cyclo[C(CH2)CHCHCHCH]* + H*", "rev-vdW-DF2": [-0.33, 0.34, 10.0, 10.4, 10.7], "r²SCAN+rVV10": [-0.43, 0.3, 10.4, 10.8, 11.0], "optB88-vdW": [-0.29, 0.41, 9.2, 9.8, 10.2], "RPBE": [-0.19, 0.46, 8.7, 9.4, 9.8], "bonds_at_the_saddle": "C–H 1.42 Å", "log10_prefactor": 13.4}], "chd*": [{"step": "chd* → cyclo[CH2CHCHCHCHCH]* + H*", "rev-vdW-DF2": [-0.64, 0.18, 12.1, 12.3, 12.4], "r²SCAN+rVV10": [-0.72, 0.16, 12.3, 12.5, 12.6], "optB88-vdW": [-0.59, 0.25, 11.3, 11.6, 11.9], "RPBE": [-0.49, 0.29, 10.9, 11.3, 11.6], "bonds_at_the_saddle": "C–H 1.44 Å", "log10_prefactor": 13.9}, {"step": "chd* → chd(g)", "rev-vdW-DF2": [2.68, 2.68, -10.4, -5.4, -2.0], "r²SCAN+rVV10": [3.12, 3.12, -15.1, -9.3, -5.3], "optB88-vdW": [2.59, 2.59, -9.4, -4.6, -1.3], "RPBE": [1.02, 1.02, 7.3, 9.2, 10.5], "log10_prefactor": 18.1}]}, "the_precursor_alone": {"about": "One dose and purge of the precursor on the clean face at 400 °C, in rev-vdW-DF2's simulation.", "gases_given_off_less_taken_up_per_nm2": {"H2(g)": 8.6, "Rh(MeCp)(chd)(g)": -1.8, "C6H6(g)": 1.3, "cyclo[C(CH2)CHCHCHCH](g)": 0.0056}, "left_on_each_nm2": {"C*": 8.9, "CCHCHCC*": 0.71, "CCHCHC*": 0.19, "CCCHCHCC*": 0.07}, "one_of_its_routes": "Rh(MeCp)(chd)(g) → Rh(s) + C6H6(g) + CCHCHCC* + 7/2 H2(g) + C*", "steps": [{"step": "Rh(MeCp)(chd)(g) → Rh(MeCp)(chd)*", "values": "as above"}, {"step": "Rh(MeCp)(chd)* → Rh(cyclo[C(CH2)CHCHCHCH])(chd)* + H*", "values": "as above"}, {"step": "Rh(cyclo[C(CH2)CHCHCHCH])(chd)* → Rh(chd)* + cyclo[C(CH2)CHCHCHCH]*", "values": "as above"}, {"step": "Rh(chd)* → Rh(cyclo[CH2CHCHCHCHCH])* + H*", "values": "as above"}, {"step": "Rh(cyclo[CH2CHCHCHCHCH])* → Rh* + cyclo[CH2CHCHCHCHCH]*", "values": "as above"}, {"step": "cyclo[CH2CHCHCHCHCH]* → C6H6* + H*", "values": "as above"}, {"step": "cyclo[C(CH2)CHCHCHCH]* → cyclo[C(CH)CHCHCHCH]* + H*", "values": "as above"}, {"step": "C6H6* → C6H6(g)", "values": "as above"}, {"step": "cyclo[C(CH)CHCHCHCH]* → cyclo[C(C)CHCHCHCH]* + H*", "values": "as above"}, {"step": "cyclo[C(C)CHCHCHCH]* → CHCHCHCHCC*", "values": "as above"}, {"step": "CHCHCHCHCC* → CCHCHCHCC* + H*", "values": "as above"}, {"step": "CCHCHCHCC* → CCCHCHCC* + H*", "values": "as above"}, {"step": "CCCHCHCC* → CCHCHCC* + C*", "values": "as above"}, {"step": "2 H* → H2*, with no saddle by assumption", "times": "7/2", "values": "as above"}, {"step": "H2* → H2(g)", "times": "7/2", "values": "as above"}, {"step": "Rh* → Rh(s)", "values": "as above"}]}, "by_thermodynamics": {"about": "Each reactant's most favourable overall reaction by itself or with the film, whatever its rate, among the calculated solids and this network's gases, by rev-vdW-DF2's free energy at 300 °C.", "Rh(MeCp)(chd)": {"reaction": "Rh(MeCp)(chd)(g) → Rh(s) + 33/4 C(s) + 15/4 CH4(g)", "electronic energy, and free energy at 200, 300 and 400 °C with each gas at 1 bar, in eV": {"rev-vdW-DF2": [-4.95, -6.7, -7.03, -7.34], "r²SCAN+rVV10": [-5.11, -6.86, -7.19, -7.49], "optB88-vdW": [-5.15, -6.9, -7.22, -7.53], "RPBE": [-4.02, -5.77, -6.1, -6.41]}, "agreement": "The functionals agree on the sign at 300 °C, where they differ by up to 1.12 eV, or 16% of its mean size."}, "H2": "none"}, "decomposition_in_the_gas": {"method": "Single points in Gaussian bases in our DFT code, on PBE0-D3(BJ) structures, for the single steps that a search with the learned potential OrbMol-v2 found likeliest. Saddles have transition-state theory's rates, and bonds that break without one a ceiling, from rejoining at every collision. The rates are for 10 Pa of the vapour in 100 Pa of N2, and are forward ones alone, so less is lost where the products rejoin. Surfaces, chains and routes of several steps aren't counted, and can be far faster. Against 5 measured rates of silanes' and aluminium alkyls' eliminations at high pressure, the rates were off by a mean factor of 18.1 in ωB97M-V, 19.8 in PBE0-D3(BJ) and 86.0 in r²SCAN-D4. As free-energy barriers, in ωB97M-V, 8 differences between them of over 0.2 eV (0.68 on average) were 29% off, and 100% had the right sign. So ωB97M-V missed our pass mark (tenfold, with differences under 50% off and 85% right in sign). No transition metal's rate was checked, nor the slowing at low pressure. These rates aren't in the simulation.", "Rh(MeCp)(chd)": {"fastest_at_400_°C": "Rh(MeCp)(chd) → Rh(MeCp) + chd", "doubts": ["A cyclic diene can pass its hydrogens to the metal and on to another ligand, or lose them as H2, in several steps, which the total lacks.", "Some of these results are doubtful; see the notes after them."], "log10 of a ceiling on the calculated channels' forward rate per second at 200, 300 and 400 °C": {"ωB97M-V": [-13.5, -7.5, -3.3], "PBE0-D3(BJ)": [-15.7, -9.3, -4.8], "r²SCAN-D4": [-18.0, -11.2, -6.4], "ωB97M(2)": [-20.7, -13.4, -8.3], "CCSD(T)": [-19.2, -12.2, -7.3]}, "notes_on_the_results": {"doubts": ["The fastest channel, Rh(MeCp)(chd) → Rh(MeCp) + chd, needs a change of spin, so its real rate may be lower by many powers of ten.", "ωB97M-V's energy of Rh(MeCp)(chd) → Rh(MeCp) + chd is 52 kJ/mol below CCSD(T)'s 373 (both electronic), so the main value is unsure."]}}, "H2": {"fastest_at_400_°C": "H2 → 2 H", "log10 of a ceiling on the calculated channels' forward rate per second at 200, 300 and 400 °C": {"ωB97M-V": [-39.8, -31.6, -25.8], "PBE0-D3(BJ)": [-38.0, -30.1, -24.5], "r²SCAN-D4": [-39.4, -31.3, -25.6], "ωB97M(2)": [-39.8, -31.6, -25.8], "CCSD(T)": [-40.2, -31.9, -26.1]}}}}, "simulated_growth": {"about": "Simulated every 25 °C. Growth is the metal's atoms a nm² in the last cycle, and counts from 0.15. It's unlimited, as in chemical vapour deposition, if it's over 30 or if a dose of the precursor by itself still deposits over a quarter as much after 200 to 1,900 s of it, on the shared steps, which lack any traps or routes that this cycle's add. That deposit may then still be changing, by tenfold or more. What one reactant deposits otherwise is named at about that share, and etching is a net loss of the metal. Such rates assume an endless supply of gas. Self-limited growth needn't be saturated, since the cycle may clear the residues that stop a reactant by itself. A window is where growth is self-limited, the metal's share of the deposit is within 9 at.% of the film's, the precursor doesn't go on depositing with its residues, and no foreign solid is named. One is named only if it's favoured at the end of every dose (in unlimited growth, of the precursor's), among the elements and the incomplete set of compounds, nearly all binary, that were calculated. The face also has to hold over one atom a nm² of each of its foreign elements, even if only in whole ligands, so a solid may be favoured within a window too. Of several, the one that gains most for each of its atoms is named, though another may be more stable. All four functionals put every checked deposition from a halide, a carbonyl or RuO4 too far uphill, by about half of its enthalpy's mean size, so a lack of growth, or etching, may be false even where they agree.", "doubt": "The precursor's carbon has no sink in the model's main runs, so any that stays shuts the face, and limits the growth by assumption. A lack of deposition by the precursor alone, or a window's upper end, is therefore no sign that it's stable. In the other limit, if its carbon can also become graphite with no barrier, which may be too easy, the precursor alone first goes on depositing at 275 °C in rev-vdW-DF2. Only bare C atoms and chains become graphite, so any other fragments can jam the face, and delay that by over 100 K. Whether rev-vdW-DF2 has a window rests on which adsorbates are assumed to crowd each other.", "rev-vdW-DF2": {"outcomes": {"50 to 150 °C": "no growth of Rh, with solid C favoured", "175 to 200 °C": "no growth of Rh", "225 to 650 °C": "self-limited growth"}, "°C": [100, 150, 200, 250, 300, 350, 400], "Rh in a cycle": [0.078, 0.025, 0.12, 0.22, 0.27, 0.29, 0.28], "Rh from the precursor alone, with no sink for its carbon": [0, 0, 0, 0, 0, 0, 0], "Rh from the precursor alone, if its residues can form solids, and its carbon graphite, with no barrier": [0, 0.0087, 0, 0, 4.0, 12, 140], "still_changing_in_the_last_cycle": "150 °C", "C left in broken ligands by its first dose": [17, 17, 17, 17, 16, 14, 14], "at_200_°C_where_the_cycles_give_no_growth": {"left_on_each_nm2": {"C*": 5.7, "CCHCHC*": 0.61, "CCHCHCHC*": 0.071}, "most_limiting_step": "CH3* + H* → CH4*, in the dose and purge of H2. Its barrier on the bare face is 0.59 eV. Made ten times faster both ways, it raises the growth a few cycles later from 0.12 to 0.41, the most of 23 tried that pile up no residue. Over the last 20 of 200 more cycles the mean growth is 0.4 with that haste, and 0.12 without."}}, "r²SCAN+rVV10": {"outcomes": {"50 °C": "no growth of Rh", "75 to 150 °C": "self-limited growth", "175 to 200 °C": "no growth of Rh", "225 to 650 °C": "self-limited growth"}, "°C": [100, 150, 200, 250, 300, 350, 400], "Rh in a cycle": [0.34, 0.36, 0.14, 0.78, 1.1, 1.3, 1.3], "Rh from the precursor alone, with no sink for its carbon": [0, 0, 0, 0, 0, 0, 0], "Rh from the precursor alone, if its residues can form solids, and its carbon graphite, with no barrier": [0, 0, 0.015, 0, 1.3, 4.9, 28], "still_changing_in_the_last_cycle": "175 °C", "earlier_cycles_that_did_grow_where_the_last_doesn't,_if_ten_or_more": {"175 °C": 83, "200 °C": 34}, "C left in broken ligands by its first dose": [18, 19, 19, 19, 17, 17, 16], "at_50_°C_where_the_cycles_give_no_growth": {"left_on_each_nm2": {"H*": 14, "CCCHCHCC*": 1.2, "cyclo[C(CH2)CHCHCHCH]*": 1.1, "Rh(cyclo[C(CH2)CHCHCHCH])(chd)*": 0.34}, "most_limiting_step": "CHCHCHCHCC* → cyclo[C(C)CHCHCHCH]*, in the dose and purge of H2. Its barrier on the bare face is 0.76 eV. Made ten times faster both ways, it raises the growth a few cycles later from 0.0026 to 0.034, the most of 12 tried that pile up no residue. Over the last 20 of 200 more cycles the mean growth is 0.017 with that haste, and 0.0011 without."}}, "optB88-vdW": {"outcomes": {"50 °C": "no growth of Rh", "75 °C": "no growth of Rh, with solid C favoured", "100 to 125 °C": "self-limited growth", "150 to 175 °C": "no growth of Rh, with solid C favoured", "200 to 650 °C": "self-limited growth, with solid C favoured"}, "°C": [100, 150, 200, 250, 300, 350, 400], "Rh in a cycle": [0.19, 0.013, 0.31, 0.57, 0.77, 0.75, 0.63], "Rh from the precursor alone, with no sink for its carbon": [0, 0, 0, 0, 0, 0, 0], "Rh from the precursor alone, if its residues can form solids, and its carbon graphite, with no barrier": [0, 0.013, 0, 0.0078, 4.5, 9.1, 110], "still_changing_in_the_last_cycle": "150 °C", "earlier_cycles_that_did_grow_where_the_last_doesn't,_if_ten_or_more": {"150 °C": 22}, "C left in broken ligands by its first dose": [17, 18, 18, 17, 17, 17, 16], "at_75_°C_where_the_cycles_give_no_growth": {"left_on_each_nm2": {"CCCHCHCC*": 2.2, "H*": 1.3, "cyclo[C(CH2)CHCHCHCH]*": 0.79}}}, "RPBE": {"outcomes": {"50 to 650 °C": "no growth of Rh"}, "°C": [100, 150, 200, 250, 300, 350, 400], "Rh in a cycle": [0, 0, 0, 0, 0, 0, 0], "Rh from the precursor alone, with no sink for its carbon": [0, 0, 0, 0, 0, 0, 0], "Rh from the precursor alone, if its residues can form solids, and its carbon graphite, with no barrier": [0, 0, 0, 0, 0, 0, 0], "C left in broken ligands by its first dose": [0, 0, 0, 0, 0, 0.0065, 0.012], "at_400_°C_where_the_cycles_give_no_growth": {"left_on_each_nm2": {"C*": 0.93}, "most_limiting_step": "The face is still slowly filling with C, of which the doses remove less than they bring."}}, "rev-vdW-DF2, if every adsorbate crowds every other": {"50 to 300 °C": "no growth of Rh, with solid C favoured", "325 to 525 °C": "self-limited growth, with solid C favoured", "550 to 650 °C": "self-limited growth"}}, "one_simulated_cycle": {"about": "Cycle 9 of rev-vdW-DF2's simulation at 325 °C, on each nm². Only the largest amounts are given.", "doses": [{"dose": "Rh(MeCp)(chd)", "gases_given_off_less_taken_up": {"H2(g)": 0.99, "Rh(MeCp)(chd)(g)": -0.28, "C6H6(g)": 0.27}, "left_after_its_purge": {"C*": 6.8, "CCHCHCC*": 0.16, "CCHCHC*": 0.11}}, {"dose": "H2", "gases_given_off_less_taken_up": {"H2(g)": -3.1, "CH4(g)": 1.7, "C2H4(g)": 0.014}, "left_after_its_purge": {"C*": 6.4}}]}, "simulated_window_up_to_400_°C": {"rev-vdW-DF2": "225 to 400 °C", "r²SCAN+rVV10": "75 to 150 and 225 to 400 °C", "optB88-vdW": "100 to 125 °C", "RPBE": "none", "agreement": "The functionals disagree on whether there is one.", "rev-vdW-DF2, if every adsorbate crowds every other": "none", "what the precursor's own deposition leaves of each window if its carbon can also become graphite with no barrier": {"rev-vdW-DF2": "225 to 250 °C", "r²SCAN+rVV10": "75 to 150 and 225 to 275 °C", "optB88-vdW": "100 to 125 °C"}, "caveat": "Within rev-vdW-DF2's window, a long dose of the precursor by itself favours solid C. It might go on decomposing on that solid, which the model can't show, so a real window may end far lower.", "solids_within_a_cycle": "At 325 °C rev-vdW-DF2 favours solid C after Rh(MeCp)(chd), by 0.66 eV an atom. The model keeps such atoms on top, for another dose to remove, so a real film may be less pure, or that solid.", "self-limited growth, without the window's other conditions": {"rev-vdW-DF2": "225 to 400 °C", "r²SCAN+rVV10": "75 to 150 and 225 to 400 °C", "optB88-vdW": "100 to 125 and 200 to 400 °C", "RPBE": "none"}}}